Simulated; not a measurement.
{"formula": "LaNiGa2", "space_group": "Cmmm", "property": "phonon-limited electrical resistivity", "method": {"name": "An attempt at harmonic phonons and their coupling to the electrons by linear response in r²SCAN, without spin–orbit coupling, and then at the Boltzmann equation, whose result our own script scales to the converged plasma energy", "program": "dft", "known_error": "In our tests, several metals that have been made had an imaginary phonon in PBEsol, and of the 48 that didn't, three had one in r²SCAN."}, "notes": ["The DFT code relaxed the crystal again in r²SCAN, where its volume is the same. Linear response gave its harmonic phonons and their coupling to the electrons, on a mesh that stands for a supercell 13 Å wide. The electrons' smearing of 0.4 eV, with which the phonons were calculated, can hide a weak charge-density wave. For the sums over the Fermi surface, the phonons and their coupling were interpolated onto a much denser mesh.", "Spin fluctuations are left out, and if they are strong here they would add to the resistivity."], "caution": "Some of these results are doubtful; see the notes after them.", "structure": {"cell": {"a": 4.234, "b": 17.572, "c": 4.246}, "sites": [["La", "4i", 0, 0.3588, 0], ["Ni", "4j", 0, 0.0712, 0.5], ["Ga", "2a", 0, 0, 0], ["Ga", "2c", 0.5, 0, 0.5], ["Ga", "4j", 0, 0.2093, 0.5]], "relaxed_in": "r²SCAN", "starting_structure": "a calculated one from the Materials Project"}, "values": {"resistivity_300K_microohm_cm": null}, "ground_state": {"method": "r²SCAN", "program": "dft", "energy_above_hull_meV_per_atom": 0, "magnetic_order": "none"}, "notes_on_the_results": {"notes": ["No value is given. In r²SCAN it has an imaginary harmonic phonon, of 2.8i meV at q = (0.5, 0.5, 0.5) in the reciprocal axes of the cell that is given. The crystal may distort, or be held by its atoms' own motion, or the functional may be wrong. A mode this small can also come from too few k-points. In that phonon, Ga has 79% of the atoms' mean square displacement and La 21%. That displacement is 41% along a, 38% along c and 21% along b. Of the mean square motion between Ga and its nearest neighbours (Ni and Ga), nearly all is across the bonds. The run stops at the first phonon past about 2.5i meV, so any that it hadn't reached may be more strongly imaginary. There were 2 runs, in which the phonons' mesh, the k-points and the Fermi surface's mesh stood for supercells of the following widths. At 13, 38 and 102 Å, some phonons came out imaginary between the calculated wavevectors, and λ was 0.94. At 18, 36 and 108 Å, a calculated phonon was imaginary, at 2.8i meV. The last run that gave numbers is the one at 13, 38 and 102 Å.", "The run's numbers follow all the same. They may be far off.", "By the Boltzmann equation, phonons give a perfect crystal 66.7 μΩ cm at 300 K, as the inverse of its mean conductivity. It is 46.0 along a, 241 along b and 52.5 along c.", "Carriers, in r²SCAN: a plasma energy of 3.99 eV, 0.62 states per eV per atom at the Fermi level, and a root mean square speed of 0.44 × 10⁶ m/s. The plasma energy is a root mean square over directions. It is 4.59 along a, 1.98 along b and 4.78 along c.", "Scattering: λ = 0.94, and λ_tr = 1.14 with each collision counted by how much it turns the current. Half of λ_tr comes from phonons under 7.3 meV. The lifetime, by Drude's formula, is 4.60 fs.", "In μΩ cm, the resistivity is 1207 λ_tr over the square of the plasma energy in eV, times 0.99 for how fully 300 K excites the phonons, and times 0.78 for the rest: the current favours the states that scatter least, and the bands change within kT of the Fermi level. With only the temperature and the phonons' excitation changed, as in Ziman's formula, it rises by 0.343% per K at 300 K, and falls to 15 μΩ cm at 77 K, where that formula errs high. Half of the resistivity at 77 K comes from phonons under 5.9 meV.", "The mean free path, weighted by the current, is 2.89 nm. That is so short that a real crystal's resistivity would begin to saturate, below this value. A square wire 8 nm wide along a, the best of three directions at right angles, would have 55.8 μΩ cm, if its walls scatter every electron diffusely. Wires in other directions may differ: in our two tests on cubic metals, they gave up to 7% more in NiAl, and about twice as much in ReO₃.", "By Drude's formula, the resistivity is scaled from the plasma energy on the Fermi surface's mesh to the converged one. The mean free path isn't scaled, and its change with the mesh isn't given. With an eighth of the points on the mesh for the Fermi surface, the resistivity comes out 1% higher, and changes by up to 2% along single directions, and the wire's differs by under 1%. The full mesh's density of states is within 3% of the converged one. These numbers are from the run at 13, 38 and 102 Å. The phonons were calculated directly at none of the wavevectors that would double the primitive cell, so an instability there could be missed. The usual correction of the interpolated phonons, from the Fermi surface's mesh, couldn't be had, so they are interpolated plainly, which can put λ a fifth or more off."]}, "run_times": {"this_property": ["r²SCAN single point, 2 runs (8 atoms): 10 s (72 k-points) and 28 s (540 k-points) on 4 vCPUs (AMD EPYC).", "r²SCAN relaxation (8 atoms, 280 k-points, 3 steps): 13 s on 16 vCPUs (AMD EPYC).", "r²SCAN DFPT electron–phonon coupling with its ground state, Boltzmann resistivity and Eliashberg equations (8 atoms, 405 k-points, 15-point q-mesh, 7,680-point fine k- and q-mesh): 2.5 h on 60 vCPUs (AMD EPYC).", "r²SCAN DFPT electron–phonon coupling with its ground state, Boltzmann resistivity and Eliashberg equations, stopped early after an imaginary phonon (8 atoms, 288 k-points, 36-point q-mesh): 88 min on 60 vCPUs (AMD EPYC).", "Together these used 240 vCPU-hours."]}}